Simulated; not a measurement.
{"formula": "KGeO(PO4)", "space_group": "Pna2_1", "property": "point defect", "of": {"defect": "Ba on K's site", "site": ["K", "4a", 0.1087, 0.1889, 0]}, "method": {"name": "r²SCAN supercell at one k-point, searched from several starting structures in PBEsol, corrected for its size, and set against HSE06's band edges", "program": "VASP 6.6.1, with our DFT code for the band edges and the permittivity, and pydefect 0.10.1 for the correction"}, "notes": ["Charges from +1 to −1 were calculated, in a supercell of 128 atoms whose images lie 11.9 Å apart. There, at one mean-value k-point, away from Γ, VASP relaxed twelve defect structures with PBEsol, and then, with r²SCAN, the best at each charge that the defect held. A relaxation stops, often at its first step in the second functional, once it is predicted to gain under 4 meV more in the first or 8 meV in the second, and that gain is counted. One that runs out of steps may have up to 50 meV left. The size correction (after Kumagai and Oba) uses a static permittivity of 7.8 to 8.9 by axis. Of two sites it is on the one that is lowest at a charge of +1, by 0.09 eV in PBEsol. Its other charges were started only there, and on another site its levels may differ.", "The remaining notes are on the crystal's structure and ground state.", "The gap in r²SCAN is typically 20 to 30% too narrow, by our tests."], "caution": "Some of these results are doubtful; see the notes after them.", "values": {"host_band_gap_eV": 5.64, "stable_charges": null, "transition_levels": [{"charges": "+1/0", "above_valence_band_eV": null, "below_conduction_band_eV": null}, {"charges": "0/-1", "above_valence_band_eV": null, "below_conduction_band_eV": null}], "formation_energy_with_fermi_level_at_valence_band_top_eV": {"+1": -2.67, "0": null, "-1": 7.2}, "formation_energy_with_fermi_level_in_mid_gap_eV": 0.15, "growth_for_these_energies": {"favours_the_defect": "most", "chemical_potentials_from_elements_at_0_K_eV": {"Ba": -5.09, "K": -2.3}, "in_equilibrium_with": ["elemental Ge", "solid GeO₂ from the Materials Project", "solid Ba₂P₂O₇ from the Materials Project"]}, "unpaired_electrons": {"+1": 0, "0": 1, "-1": 0}}, "structure": {"cell": {"a": 12.619, "b": 6.305, "c": 10.069}, "sites": [["K", "4a", 0.1087, 0.1889, 0], ["K", "4a", 0.1192, 0.779, 0.253], ["Ge", "4a", 0.1294, 0.498, 0.5641], ["Ge", "4a", 0.2489, 0.754, 0.8131], ["P", "4a", 0.0024, 0.6668, 0.8144], ["P", "4a", 0.1799, 0.0037, 0.5623], ["O", "4a", 0.0141, 0.4831, 0.4336], ["O", "4a", 0.0172, 0.5262, 0.6899], ["O", "4a", 0.0986, 0.812, 0.837], ["O", "4a", 0.0957, 0.1933, 0.2912], ["O", "4a", 0.1098, 0.1961, 0.5934], ["O", "4a", 0.109, 0.8115, 0.5323], ["O", "4a", 0.2235, 0.4668, 0.4302], ["O", "4a", 0.2298, 0.5465, 0.6881], ["O", "4a", 0.243, 0.46, 0.1773], ["O", "4a", 0.2456, 0.5413, 0.9432]], "relaxed_in": "r²SCAN", "starting_structure": "a measured one from the Crystallography Open Database"}, "ground_state": {"method": "r²SCAN", "program": "our DFT code", "energy_above_hull_meV_per_atom": 0, "magnetic_order": "none"}, "notes_on_the_results": {"notes": ["Aligned by the mean electrostatic potential, HSE06's valence-band top lies 0.88 eV below r²SCAN's, and its conduction-band bottom 0.38 eV above r²SCAN's, whose gap is 4.38 eV with the supercell's settings. Unless it is said below, a deep level stays put while those edges move, so its depth changes by that edge's shift.", "The charges' crossing (+1/−1) lies 4.93 eV above the valence-band top.", "At a charge of +1, it has 9 O at 2.63 to 3.01 Å, where K had 9 O at 2.63 to 3.07 Å. At a charge of −1, it has 9 O at 2.49 to 3.13 Å, where K had 9 O at 2.63 to 3.07 Å, and one O atom has moved 0.9 Å away from the defect's site. At a charge of 0 the defect has the localised electron. 42% of its orbital is on one Ge, with 40% in all on five O nearby. The Ge's 6 bonds to O, of 1.83 to 2.02 Å, lengthen by between 0.06 and 0.25 Å.", "The following capture's numbers are only for information, and aren't settled, since the energy of one of its two charges isn't. At a charge of 0 the defect can capture a hole from the valence-band top, which frees 4.60 eV. The atoms then move, by 3.1 amu^½ Å in mass-weighted distance, and give 1.80 eV to phonons, so the emission peaks at 2.80 eV. Of that relaxation, 0.37 eV is the correction for the cell's size, mostly for the ions' polarisation beyond it. The motion and its forces are only those within the cell. By the forces that set off that motion, the phonons' mean energy is 79 meV, and so the Huang–Rhys factor is 23. That makes the band 0.89 eV wide at half its height in the cold, and 0.93 eV at 300 K. The two states' parabolas cross 1.1 eV up, which is the classical barrier to capture without light. Any error in HSE06's gap passes into these energies.", "At a charge of −1 the extra electrons spread widely from each of the search's usual starting structures that settled in PBEsol, whose conduction band lies too low. So four distorted starting structures were relaxed again at a k-point where that band lies 0.55 eV higher. The lowest structure that kept those electrons localised was relaxed in r²SCAN at the usual k-point, and kept them there too.", "At a charge of 0 the electron is loosely trapped. In our tests such ones came out up to 1.1 eV deeper than in HSE06, so that charge's energy and levels aren't settled.", "These numbers aren't settled, and are only for information. The charges that came out stable are +1, 0 and −1. With the Fermi level at the valence-band top, the formation energy came out at 1.93 eV at a charge of 0. A localised carrier's energy is from an orbital of the distorted cell without it, and moves with its band edge from r²SCAN to HSE06. Counted from the valence-band top, the runs put the level (+1/0) at 4.60 eV and the level (0/−1) at 5.27 eV.", "O₂ is taken as no richer than at 1000 K and 1 bar, and all else is at 0 K. With the Fermi level less than 2.67 eV above the valence-band top its energy is below zero, so it would form until it had pushed the Fermi level back.", "Only the nearest neighbours are listed, so longer bonds may be left out. HSE06 often makes so wide a gap too narrow, by a few tenths of an eV or, in the widest, by over 2 eV, so levels may lie further from one edge or both than is given, and one just inside the true gap may be missed. The edges' error also passes into the formation energies of charged states, and of those with a shallow or localised carrier."], "on_the_method": {"known_error": "Twenty donors' levels were 0.15 eV from measured ones on average, but the seven deeper than 0.1 eV were 0.4 off and the worst 1.4; formation energies were 0.5 eV off for Schottky and Frenkel pairs, nearly all in halides, and a like calculation of neutral oxygen vacancies was 0.8 eV off."}}, "run_times": {"this_property": ["Our DFT code, r²SCAN single point (64 atoms, 12 k-points): 59 s on 4 vCPUs (Intel Xeon).", "Our DFT code, HSE06 single point (64 atoms, 12 k-points): 2.4 min on 32 vCPUs (AMD EPYC).", "Our DFT code, r²SCAN single point with band energies (64 atoms, 45 k-points, bands at 4 k-points): 45 s on 16 vCPUs (Intel Xeon).", "Our DFT code, r²SCAN DFPT Γ-point phonons, permittivity and Born charges with their ground state (64 atoms, 12 k-points, further k-points of its own for the field's response): 5.9 min on 16 vCPUs (Intel Xeon).", "pydefect, finite-size charge corrections, 20 runs: 2 to 5 s each on 4 vCPUs (AMD EPYC), summing to 55 s.", "Its runs, timed or not, include those on the perfect crystal, and any on an element, but not those behind its hull of competing phases."]}}